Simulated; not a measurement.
{"series": "one dangling bond's passivants (at H101, a dangling bond on Si, backed by two Si and one O) in a stack of Al-doped HfO₂/SiO₂ on Si(001), by the passivant", "what_changes": "the passivant", "about": "These values are gathered from the members' own records, and the series may have further members that aren't given here. A pair of members is compared in the methods that have both. The methods disagree on it if two put it in opposite orders, each by more than any stated margin, and it's otherwise too close to tell if one is within that margin. Signs are counted likewise. A percentage is null where the mean size is within the margin. Agreement between methods doesn't show that they're right.", "quantities": [{"quantity": "the binding energy against the free atoms or radicals, in eV, with the Fermi level at mid-gap in Si", "methods_and_checks": ["Plane-wave PAW DFT, with waves that fade out about a cutoff of 510 eV and end at 561, the one k-point (¼, ¼, ¼) and 0.01 eV of Gaussian smearing. The meta-GGA r²SCAN and the screened hybrid HSE06 each relaxed all the atoms, at a fixed lattice. The learned potential PET-MAD proposed the forms. Each defect is in its lowest held charge, and a group such as OH is whole unless a note says otherwise. A layer's band edges are calculated apart, in the same functional on a k-mesh, and lined up by the potential at its inner atoms. They are the bulk material's, and lack a thin layer's confinement, though a monolayer's are those of the lone sheet. A crystal's have r²SCAN's shift from spin–orbit coupling, which nothing else has, and a glass's lie in the tails of its bands. Against 10 measured activation energies of H₂'s reaction with dangling bonds and of the H's loss, with zero-point terms, HSE06 was 0.35 eV off on average (16% of their size). That missed our marks, but beat predicting no change between like cases. The others' mean misses were: HISS 0.36 eV (17%), r²SCAN 0.39 eV (18%). At the Si and Ge of a channel, its barriers counted from H₂ in the gas were on average 0.33 eV too low (21%), and its energies to free an H atom 0.48 eV too high (18%). Some of the measured barriers count from H₂ dissolved in the oxide, which could move that first error by 0.1 eV (6%) either way. Those are all in Si, SiGe, SiC or SiO₂, and no other material's, passivant's or step's energy was checked. r²SCAN's anharmonic X–H stretches were on average 2.6% from 12 measured ones, some of them on free surfaces. That failed our check, as it did no better between like cases than predicting no change. Against 10 measured levels of dangling bonds at Si and SiC under SiO₂, HSE06 was 0.58 eV off on average (28% of the gap). That failed our check, as it did no better between like cases than predicting no change. On Si its +1/0 levels were on average 0.31 eV too low (28%), and its 0/−1 levels 0.13 eV too high (12%). On SiC those of a C adatom over a second-layer C, which may not be the measured centre, were 2.01 eV too high (62%). Against 46 measured levels of main-group defects in bulk crystals, placed in the middle of such stacks' channels, HSE06 gave a value for 43, and was 0.13 eV off on average (7% of the gap). That missed our marks, but beat predicting no change between like cases. Against 24 measured levels of transition metals placed likewise, HSE06 was 0.18 eV off on average (13% of the gap). That passed our check. Against 9 measured levels in insulators, which are less surely assigned, HSE06 gave a value for 7, and was 0.54 eV off on average (8% of the insulator's calculated gap), mostly too low. That missed our marks, but beat predicting no change between like cases. Against 36 measured valence offsets at insulators, HSE06 was 0.73 eV off on average (36% of their size), mostly too low. That missed our marks, but beat predicting no change between like cases. HSE06's isotropic hyperfine couplings were a median of 22% from 9 measured ones. That missed our marks, but beat predicting no change between like cases."], "members": [{"member": "F", "note": "The stack was built round an H atom at this site, so a larger passivant may have less room than one that was there as the insulator grew.", "HSE06": 6.15, "HISS": 6.28, "r²SCAN": 6.28}, {"member": "H", "HSE06": 3.64, "HISS": 3.71, "r²SCAN": 3.64}], "agreement": {"margin": 0.05, "all methods": {"on_each_member's_sign": {"agree": 2, "disagree": 0}, "on_each_pair's_order": {"agree": 1, "disagree": 0}}, "HISS against HSE06": {"on_each_member's_sign": {"agree": 2, "disagree": 0}, "on_each_pair's_order": {"agree": 1, "disagree": 0}, "mean_difference": 0.1, "mean_absolute_difference_as_percent_of_the_mean_size": 2.0, "mean_absolute_difference_in_changes_between_members_as_percent_of_their_mean_size": 2.4}, "r²SCAN against HSE06": {"on_each_member's_sign": {"agree": 2, "disagree": 0}, "on_each_pair's_order": {"agree": 1, "disagree": 0}, "mean_difference": 0.065, "mean_absolute_difference_as_percent_of_the_mean_size": 1.3, "mean_absolute_difference_in_changes_between_members_as_percent_of_their_mean_size": 5.2}}}, {"quantity": "the energy that passivation takes up, in eV, with atoms exchanged with their elements and the Fermi level at mid-gap in Si", "methods_and_checks": ["Plane-wave PAW DFT, with waves that fade out about a cutoff of 510 eV and end at 561, the one k-point (¼, ¼, ¼) and 0.01 eV of Gaussian smearing. The meta-GGA r²SCAN and the screened hybrid HSE06 each relaxed all the atoms, at a fixed lattice. The learned potential PET-MAD proposed the forms. Each defect is in its lowest held charge, and a group such as OH is whole unless a note says otherwise. A layer's band edges are calculated apart, in the same functional on a k-mesh, and lined up by the potential at its inner atoms. They are the bulk material's, and lack a thin layer's confinement, though a monolayer's are those of the lone sheet. A crystal's have r²SCAN's shift from spin–orbit coupling, which nothing else has, and a glass's lie in the tails of its bands. Against 10 measured activation energies of H₂'s reaction with dangling bonds and of the H's loss, with zero-point terms, HSE06 was 0.35 eV off on average (16% of their size). That missed our marks, but beat predicting no change between like cases. The others' mean misses were: HISS 0.36 eV (17%), r²SCAN 0.39 eV (18%). At the Si and Ge of a channel, its barriers counted from H₂ in the gas were on average 0.33 eV too low (21%), and its energies to free an H atom 0.48 eV too high (18%). Some of the measured barriers count from H₂ dissolved in the oxide, which could move that first error by 0.1 eV (6%) either way. Those are all in Si, SiGe, SiC or SiO₂, and no other material's, passivant's or step's energy was checked. r²SCAN's anharmonic X–H stretches were on average 2.6% from 12 measured ones, some of them on free surfaces. That failed our check, as it did no better between like cases than predicting no change. Against 10 measured levels of dangling bonds at Si and SiC under SiO₂, HSE06 was 0.58 eV off on average (28% of the gap). That failed our check, as it did no better between like cases than predicting no change. On Si its +1/0 levels were on average 0.31 eV too low (28%), and its 0/−1 levels 0.13 eV too high (12%). On SiC those of a C adatom over a second-layer C, which may not be the measured centre, were 2.01 eV too high (62%). Against 46 measured levels of main-group defects in bulk crystals, placed in the middle of such stacks' channels, HSE06 gave a value for 43, and was 0.13 eV off on average (7% of the gap). That missed our marks, but beat predicting no change between like cases. Against 24 measured levels of transition metals placed likewise, HSE06 was 0.18 eV off on average (13% of the gap). That passed our check. Against 9 measured levels in insulators, which are less surely assigned, HSE06 gave a value for 7, and was 0.54 eV off on average (8% of the insulator's calculated gap), mostly too low. That missed our marks, but beat predicting no change between like cases. Against 36 measured valence offsets at insulators, HSE06 was 0.73 eV off on average (36% of their size), mostly too low. That missed our marks, but beat predicting no change between like cases. HSE06's isotropic hyperfine couplings were a median of 22% from 9 measured ones. That missed our marks, but beat predicting no change between like cases."], "members": [{"member": "F", "note": "The stack was built round an H atom at this site, so a larger passivant may have less room than one that was there as the insulator grew.", "HSE06": -5.38, "HISS": -5.63, "r²SCAN": -5.42}, {"member": "H", "HSE06": -1.38, "HISS": -1.45, "r²SCAN": -1.31}], "agreement": {"margin": 0.05, "all methods": {"on_each_member's_sign": {"agree": 2, "disagree": 0}, "on_each_pair's_order": {"agree": 1, "disagree": 0}}, "HISS against HSE06": {"on_each_member's_sign": {"agree": 2, "disagree": 0}, "on_each_pair's_order": {"agree": 1, "disagree": 0}, "mean_difference": -0.16, "mean_absolute_difference_as_percent_of_the_mean_size": 4.7, "mean_absolute_difference_in_changes_between_members_as_percent_of_their_mean_size": 4.5}, "r²SCAN against HSE06": {"on_each_member's_sign": {"agree": 2, "disagree": 0}, "on_each_pair's_order": {"agree": 1, "disagree": 0}, "mean_difference": 0.015, "mean_absolute_difference_as_percent_of_the_mean_size": 1.6, "mean_absolute_difference_in_changes_between_members_as_percent_of_their_mean_size": 2.7}}}]}